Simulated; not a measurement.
{"formula": "SrCuGa3", "space_group": "Cmcm", "property": "relaxed structure and formation energy", "method": {"name": "r²SCAN", "program": "dft", "known_error": "On alloys and other crystals with few anions or none in our tests, it missed measured formation enthalpies by 0.05 eV per atom and volumes by 1.5% on average. Its competing phases and elements may have used any of our builds. Put on one zero, their energies agreed within 0.13 meV per atom in nine of ten, but about one magnetic run in fifty ended in another state."}, "notes": ["A learned potential took the relaxation's first steps, and DFT finished it. No distortion of lower symmetry was looked for, except any that an order of spins or orbitals brings, so the crystal may be unstable against one.", "The hull is built from a list of measured and predicted phases of these elements, in the same method. Most of those were relaxed by a learned potential and then loosely by DFT, which in a few left the potential's cell as it was.", "In our tests the cohesive energies of 22 transition metals missed by 0.4 eV per atom on average, and a compound carries its elements' errors in proportion.", "The states at the Fermi level are averaged over about 0.1 eV.", "A label such as Ga1 counts that element's sites, in the structure's order.", "The formation energy is relative to fcc Sr (ferromagnetic in r²SCAN, unlike the real metal; the moments lower that metal by about 8 meV per Sr atom), fcc Cu and α-Ga."], "structure": {"cell": {"a": 6.096, "b": 10.634, "c": 6.05}, "sites": [["Sr", "4c", 0, 0.2493, 0.25], ["Cu", "4c", 0, 0.6252, 0.25], ["Ga", "4c", 0, 0.8574, 0.25], ["Ga", "8e", 0.2569, 0, 0]], "relaxed_in": "r²SCAN", "before_relaxation": {"source": "a calculated one, made by putting other elements into a structure from the Materials Project or the Crystallography Open Database and relaxing it with the learned potential PET-OMat", "space_group": "Cmcm", "cell": {"a": 6.183, "b": 10.652, "c": 6.173}, "sites": [["Sr", "4c", 0, 0.2478, 0.25], ["Cu", "4c", 0, 0.6257, 0.25], ["Ga", "4c", 0, 0.8578, 0.25], ["Ga", "8e", 0.26, 0, 0]]}}, "values": {"formation_energy_eV_per_atom": -0.427, "energy_above_hull_meV_per_atom": 5, "cohesive_energy_eV_per_atom": 3.27, "band_gap_eV": 0.0, "states_at_fermi_level_per_eV_per_atom": 0.34, "unenhanced_sommerfeld_coefficient_mJ_per_K2_per_mol_of_atoms": 0.8, "density_g_per_cm3": 6.1, "volume_Å3_per_atom": 19.61, "magnetic_order": "none", "dimensions_of_bonding": 3, "is_polar": false, "nearest_neighbours_Å": {"Cu–Ga": 2.47, "Sr–Ga": 3.23}, "neighbours": {"Sr": "12 Ga at 3.23 to 3.43 Å and 4 Cu (2 at 3.31 and 2 at 3.32 Å)", "Cu": "5 Ga (1 at 2.47 and 4 at 2.50 Å) and 4 Sr (2 at 3.31 and 2 at 3.32 Å)", "Ga1": "1 Cu at 2.47 Å, 4 Ga at 2.65 Å and 4 Sr (2 at 3.23 and 2 at 3.26 Å)", "Ga2": "2 Cu at 2.50 Å, 6 Ga at 2.65 to 3.13 Å and 4 Sr (2 at 3.40 and 2 at 3.43 Å) [distorted cuboctahedron]"}, "lowest_mixture_of_other_formulas": [{"formula": "SrCu2Ga3", "space_group": "Cmcm", "share_of_atoms": 0.6, "formation_energy_eV_per_atom": -0.37, "structure_is_from": "OQMD"}, {"formula": "SrGa4", "space_group": "I4/mmm", "share_of_atoms": 0.25, "formation_energy_eV_per_atom": -0.479, "structure_is_from": "the Materials Project"}, {"formula": "SrGa2", "space_group": "P6/mmm", "share_of_atoms": 0.15, "formation_energy_eV_per_atom": -0.602, "structure_is_from": "the Materials Project"}], "energy_above_that_mixture_meV_per_atom": 5}, "notes_on_the_results": {"notes": ["Another structure of this formula, one from Alexandria in space group I4mm, lies 2 meV per atom above the crystal, which counts as a tie, and has nearly the same volume.", "No moments survive from a start with parallel spins."]}, "run_times": {"relaxation_and_ground_state": ["The learned potential PET-MAD, first guess at the structure, which DFT may not use (10 atoms): 20 s on 4 vCPUs (AMD EPYC).", "r²SCAN single point, 4 runs (10 atoms): from 9 s (180 k-points, light settings) to 20 s (448 k-points) on 4 vCPUs (AMD EPYC), summing to 57 s.", "r²SCAN relaxation, 2 runs (10 atoms): 13 s (192 k-points, 6 steps) and 13 s (448 k-points, 5 steps) on 16 vCPUs (AMD EPYC).", "r²SCAN single point with band energies (10 atoms, 240 k-points, bands at 179 k-points): 14 s on 16 vCPUs (AMD EPYC).", "Together these used 16 vCPU-minutes."]}}